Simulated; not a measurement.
{"formula": "TiIr", "space_group": "Cmcm", "property": "electric field gradients and quadrupole couplings", "method": {"name": "r²SCAN", "program": "dft", "known_error": "These runs use the DFT code's usual PAW data, as the ground state did."}, "notes": ["The gradients are for atoms at rest. Vzz is the tensor's principal value of largest size. A coupling is the size of eQVzz/h, for the isotope's tabulated quadrupole moment Q (Stone, IAEA, INDC(NDS)-0833, 2021). A site's number counts its element's sites in the structure's order.", "Spin–orbit coupling is left out, which can move the gradients at and beside Ir. In our tests it moved some heavy elements' by next to nothing, and Bi's in Bi₂Se₃ by over half.", "The gradients are those of the magnetic state, whose order, uneven filling of the orbitals or slight distortion can give a site a gradient or an asymmetry that the structure's symmetry forbids. Where it makes a site's atoms differ, the largest is given. An NQR line leaves out the hyperfine field of that order, which would split it."], "caution": "Some of these results are doubtful; see the notes after them.", "values": {"sites": {"Ti1": {"Vzz_1e21_V_per_m2": -1.58, "asymmetry": 0.63, "isotope": "49Ti", "quadrupole_coupling_size_MHz": 9.43, "highest_NQR_line_MHz": 1.94}, "Ti2": {"Vzz_1e21_V_per_m2": 1.66, "asymmetry": 0.11, "isotope": "49Ti", "quadrupole_coupling_size_MHz": 9.89, "highest_NQR_line_MHz": 2.12}, "Ir": {"Vzz_1e21_V_per_m2": 3.9, "asymmetry": 0.13, "Vzz_axis": "at 57° to its shortest bond (to Ti)", "isotope": "191Ir", "quadrupole_coupling_size_MHz": 76.9, "highest_NQR_line_MHz": 38.6}}}, "structure": {"cell": {"a": 6.908, "b": 8.205, "c": 4.197}, "sites": [["Ti", "4c", 0, 0.1074, 0.25], ["Ti", "4c", 0, 0.643, 0.25], ["Ir", "8g", 0.228, 0.3754, 0.25]], "relaxed_in": "r²SCAN", "starting_structure": "a calculated one from the Alexandria database"}, "ground_state": {"method": "r²SCAN", "program": "dft", "energy_above_hull_meV_per_atom": 0, "magnetic_order": "antiferromagnetic"}, "notes_on_the_results": {"notes": ["At Ir, a coarser mesh of k-points changes the gradient by 9%.", "Among the atoms of Ir, Vzz lies along 2 different directions.", "By Löwdin's projections in the DFT code, Ir's d orbitals hold 8.00 electrons, and dxy + dx²−y² − (dxz + dyz)/2 − dz² is −0.04, with z along the axis of Vzz. These counts move charge from anions to cations, so they compare only between sites with like neighbours, and to about 0.03 electron. A positive imbalance makes Vzz more positive, but uneven p orbitals, which aren't counted, often outweigh it.", "The gradient at Ir is less sure than the known error says.", "At Ti1 and Ti2, a coarser mesh of k-points may change the gradient by up to a quarter, or by 0.04 × 10²¹ V/m² where it is small.", "The remaining notes are on the crystal's structure and ground state.", "DFT often gives a metal weak moments that the real one lacks, so this one's may not be real."]}, "run_times": {"this_property": ["r²SCAN single point with electric field gradients (16 atoms, 792 k-points, spin-polarised): 68 s on 16 vCPUs (Intel Xeon).", "r²SCAN single point with electric field gradients on a coarser k-mesh as a check (16 atoms, 360 k-points, spin-polarised): 42 s on 16 vCPUs (Intel Xeon).", "r²SCAN single point (16 atoms, 360 k-points, spin-polarised): 40 s on 16 vCPUs (Intel Xeon).", "Together these used 40 vCPU-minutes."]}}